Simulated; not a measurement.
{"formula": "Ca2ScUO6", "space_group": "P2_1/c", "property": "effective masses", "method": {"name": "r²SCAN+U without spin–orbit coupling or phonons, as the bare bands' conductivity masses, averaged over each edge's carriers at 300 K", "program": "The DFT code and BoltzTraP2 26.3.1"}, "notes": ["A carrier's mass is the harmonic mean over directions.", "The distance to the next band is the least at one k-point, among the states within 0.1 eV of the edge.", "A density-of-states mass is that of one band with both spins which would hold as many carriers.", "The moments are held in their order, which a real crystal may have lost at 300 K. Another order, even of nearly the same energy, can halve or double a heavy mass.", "Values are capped at 50 mₑ. A heavier mass is only rough, and the interpolation's noise can make it far too light.", "These masses can depend strongly on the U, and with the same U two codes differed by a quarter in one of our tests. Real carriers in such a crystal may hop as small polarons, which are left out.", "In reality an actinide's 5f bands are much changed by spin–orbit coupling and by correlation, which are left out, so the figures for any edge that is made of them are only a rough guide.", "Coordinates of k are in the reciprocal axes of the conventional cell.", "The remaining notes are on the crystal's structure and ground state.", "The ground state's moments on uranium are the spins alone, without the orbital moments that spin–orbit coupling brings. The real moments on uranium, and their order, may be quite different, or they may vanish.", "In our tests on UO₂, CeO₂ and CeF₃, the gap in r²SCAN+U was about 1 to 3 eV too narrow (against the measured gaps in Chen and Kaltsoyannis, J. Phys. Chem. C 126, 11426, 2022; Lukens et al., Chemical Science, 2023; and Itoh et al., Journal of Luminescence, 2009).", "With spin–orbit coupling a gap in r²SCAN+U is usually too narrow, so it needn't be nearer the real one than the gap without.", "r²SCAN+U can choose the wrong magnetic order, or give one to a crystal that really has none."], "caution": "Some of these results are doubtful; see the notes after them.", "structure": {"cell": {"a": 5.633, "b": 5.831, "c": 9.845, "beta": 124.5}, "sites": [["Ca", "4e", 0.2338, 0.0532, 0.7491], ["Sc", "2a", 0, 0, 0], ["U", "2d", 0.5, 0, 0.5], ["O", "4e", 0.1338, 0.1998, 0.44], ["O", "4e", 0.2386, 0.6975, 0.4377], ["O", "4e", 0.3624, 0.0478, 0.2476]], "relaxed_in": "r²SCAN+U (U = 1 eV on uranium)", "starting_structure": "a calculated one from the Alexandria database"}, "values": {"electron_mass_mₑ": 1.9, "electron_masses_by_direction_mₑ": {"at 7° from the normal to the ab plane": 1.6, "along b": 2.0, "at 7° from a": 2.4}, "electron_density_of_states_mass_mₑ": 2.0, "effective_density_of_conduction_states_at_300_K_per_cm3": 6.9e+19, "conduction_bottom_at": "zone-boundary point k = (0.5, 0, 0)", "distance_to_the_next_conduction_band_of_its_spin_eV": 0.0, "distance_to_the_conduction_bottom_of_the_other_spin_eV": 0.18, "hole_mass_mₑ": "over 50", "hole_masses_by_direction_mₑ": {"at 9° from a": "over 50", "at 9° from the normal to the ab plane": "over 50", "along b": "over 50"}, "hole_density_of_states_mass_mₑ": 30, "effective_density_of_valence_states_at_300_K_per_cm3": 4.1e+21, "valence_top_at": "Γ", "distance_to_the_next_valence_band_of_its_spin_eV": 0.0, "distance_to_the_valence_top_of_the_other_spin_eV": 1.29}, "ground_state": {"method": "r²SCAN+U", "program": "dft", "energy_above_hull_meV_per_atom": 0, "magnetic_order": "ferromagnetic", "kind_of_order_is_decided_in_this_method": false}, "notes_on_the_results": {"notes": ["The valence band comes within 0.02 eV of its top at the zone-boundary point k = (0.5, 0, 0) too.", "Holes, whose edge lies at Γ: 92 mₑ at 9° from a, 400 at 9° from the normal to the ab plane and 600 along b, with a harmonic mean of 200. Their band comes within 0.02 eV of that edge at the zone-boundary point k = (0.5, 0, 0), where the gap counts as direct. Their density-of-states mass, that of one band with both spins which would hold as many carriers as all their valleys do, is 29.9 mₑ. At the edge's own wavevector, the next band of its spin lies 0.01 eV lower. Among the states within 0.1 eV of the edge, that vertical distance falls to zero. The other spin's edge lies about 1.29 eV lower.", "HSE06 puts the conduction bottom at zone-boundary point k = (0, 0.5, 0.5), so the electrons' masses may differ from these.", "HSE06 puts the valence top at zone-boundary point k = (0, 0.5, 0.5), so the holes' masses may differ from these.", "The remaining notes are on the crystal's structure and ground state.", "The magnetic order is undecided, since the lowest states are too close to rank with confidence.", "The gap depends on the order: in r²SCAN+U and on the same k-points, another state, with opposed spins and no net moment, has a gap that is 0.14 eV wider."], "on_the_method": {"known_error": "We have no test on magnets or on bands as narrow as its holes', whose masses depend strongly on the functional and the U, and whose real carriers often hop as small polarons."}}, "run_times": {"this_property": ["r²SCAN+U single point with band energies, 5 runs (20 atoms, 160 k-points, spin-polarised): from 72 s to 3.3 min (both of those: bands at 320 k-points) on 16 vCPUs, summing to 9.7 min.", "BoltzTraP2, band interpolation and Boltzmann transport (20 atoms, 17 bands, 571 irreducible k-points): 8 s on 4 vCPUs (AMD EPYC).", "Together these used 2.6 vCPU-hours."]}}